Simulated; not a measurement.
{"formula": "Tl2LaTbSe4", "space_group": "P2/m", "property": "refractive index and optical absorption", "method": {"name": "r²SCAN+rVV10 by independent particles, moved to HSE06's gap, without excitons, local fields, phonons or spin–orbit coupling", "program": "our DFT code", "known_error": "We have no test with 4f electrons held in the core, and in our tests on 54 other crystals with direct gaps over 1.2 eV, it missed the refractive index measured below the gap by 3% on average."}, "notes": ["If p, d or f levels of Tl form a band edge, spin–orbit coupling mixes them, which can brighten a weak or forbidden transition, though not one that parity forbids, and can shrink the spread between polarisations. The 4f electrons of Tb are held in the core, so every transition from or to them is missing, and the real crystal can absorb light below these onsets. r²SCAN+rVV10 misplaces the f levels of La, so the transitions from or to them are unreliable.", "The onsets share the error of HSE06's gap. In our tests on six semiconductors with 4f electrons in the core, HSE06's gap was narrower than the measured one, mostly an edge of absorption, by 0.35 eV on average and by up to 0.6.", "Coordinates of k are in the reciprocal axes of the conventional cell.", "The remaining notes are on the crystal's structure and ground state.", "Tb is calculated as trivalent, with its 4f electrons held in the core, so their moment and levels are left out. Its PAW file is pslibrary's, regenerated with an added f projector that was set by agreement with VASP.", "The gap in r²SCAN+rVV10 is typically 20 to 30% too narrow, by our tests.", "The ground state's values with spin–orbit coupling are our DFT code's without it, plus the changes that VASP finds in r²SCAN, since our DFT code can't add it with our PAW files that hold 4f electrons in the core."], "caution": "Some of these results are doubtful; see the notes after them.", "values": {"refractive_index_at_long_wavelengths": 2.71, "electronic_permittivity": 7.35, "refractive_index_at_589_nm": 2.97, "refractive_index_at_589_nm_by_polarisation": {"along b": 2.95, "along a": 2.95, "perpendicular to the ab plane": 3.01}, "birefringence_at_long_wavelengths": 0.05, "birefringence_at_589_nm": 0.066, "abbe_number": null, "onset_of_direct_absorption_at_1_per_μm_eV": 2.75, "onset_above_band_gap_eV": 0.98, "onset_of_direct_absorption_at_10_per_μm_eV": 3.43, "direct_absorption_at_589_nm_per_μm": 0.017, "efficiency_of_an_ideal_solar_cell_0.5_μm_thick_by_direct_absorption_percent": 5.8}, "structure": {"cell": {"a": 7.398, "b": 4.264, "c": 8.035, "beta": 107.78}, "sites": [["Tl", "1a", 0, 0, 0], ["Tl", "1e", 0.5, 0.5, 0], ["La", "1f", 0, 0.5, 0.5], ["Tb", "1g", 0.5, 0, 0.5], ["Se", "2m", 0.2486, 0, 0.7129], ["Se", "2n", 0.274, 0.5, 0.2914]], "relaxed_in": "r²SCAN+rVV10", "starting_structure": "a calculated one from the Alexandria database"}, "ground_state": {"method": "r²SCAN+rVV10", "program": "our DFT code", "energy_above_hull_meV_per_atom": 8, "magnetic_order_without_4f_moments": "none"}, "notes_on_the_results": {"notes": ["Every transition is moved up by 0.27 eV, which makes the least direct gap 1.97 eV, as in HSE06. The band gap in HSE06 is 1.77 eV, and without phonons nothing is absorbed between the two.", "The transition across r²SCAN+rVV10's least direct gap, at the zone-boundary point k = (0, 0, 0.5), is weak: its Kane energy 2|p|²/m is 0.04 eV, as a mean over polarisations. The first transition at that point whose mean Kane energy is 1 eV or more lies 1.62 eV higher.", "Direct absorption that is under 1 per μm, but can still matter in a thick piece, begins at the least direct gap of 1.97 eV.", "Some polarisation reaches 1 per μm at 2.66 eV, and at 2.90 eV all of them do, a spread of 0.24 eV. The first polarisation lies at 4° from c and the last along a, 78° apart.", "Up to 9 eV, the mean ε₂, smoothed by 0.1 eV, has a peak of 14 at 4.9 eV.", "Light of 589 nm lies above the direct gap, so the index there is the real part of a complex one, which we haven't tested and which can change fast with the wavelength. The mean index rises by 0.2562 from 656 to 486 nm, for an Abbe number of 7.7, which doesn't count, since the crystal absorbs at or near those wavelengths.", "Sunlight (AM1.5G) offers 20.5 mA/cm² above the band gap of 1.77 eV, of which a film 500 nm thick on a mirror, with no reflection at its front, absorbs 4.4 by direct transitions. With only the radiative loss of a perfect absorber with that gap, a film's efficiency would be 5.8%."]}, "run_times": {"this_property": ["Our DFT code, HSE06 single point with band energies (8 atoms, 48 k-points, bands at 4 k-points): 3.1 min on 16 vCPUs (Intel Xeon).", "Our DFT code, r²SCAN+rVV10 single point with independent-particle optics (8 atoms, 72 k-points, 36-point k-mesh for the optics, 116 bands, k·p interpolation between the k-points): 89 s on 4 vCPUs (Intel Xeon).", "Our DFT code, r²SCAN+rVV10 single point with independent-particle optics (8 atoms, 72 k-points, 1 k-point for the optics, 33 empty bands): 46 s on 4 vCPUs (Intel Xeon).", "Together these used 59 vCPU-minutes."]}}